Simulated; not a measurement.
{"formula": "Zn11GaSn", "space_group": "C2/m", "property": "relaxed structure and formation energy", "method": {"name": "r²SCAN", "program": "dft", "known_error": "On alloys and other crystals with few anions or none in our tests, it missed measured formation enthalpies by 0.05 eV per atom and volumes by 1.5% on average. Its competing phases and elements may have used any of our builds. Put on one zero, their energies agreed within 0.13 meV per atom in nine of ten, but about one magnetic run in fifty ended in another state."}, "notes": ["A learned potential took the relaxation's first steps, and DFT finished it. No distortion of lower symmetry was looked for, except any that an order of spins or orbitals brings, so the crystal may be unstable against one.", "The values with spin–orbit coupling rest on a further run, with no atom moved. All the others leave it out.", "The hull is built from a list of measured and predicted phases of these elements, in the same method. Most of those were relaxed by a learned potential and then loosely by DFT, which in a few left the potential's cell as it was.", "The states at the Fermi level are averaged over about 0.1 eV.", "A label such as Zn1 counts that element's sites, in the structure's order.", "The formation energy is relative to hcp Zn, α-Ga and grey Sn.", "Our list of phases has no other structure of this formula, so none was compared.", "r²SCAN puts grey tin, the reference for Sn, about 0.1 eV per atom too far below white tin, the metal (against the real difference in Mehl et al., arXiv:2010.07168). So a metal's formation energy can be about 0.1 eV too high for each Sn atom, as our fit to measured intermetallics also finds, with a wide scatter. That changes its energy above the hull only where elemental Sn is a competing phase."], "structure": {"cell": {"a": 5.208, "b": 12.586, "c": 6.825, "beta": 112.8}, "sites": [["Zn", "2a", 0, 0, 0], ["Zn", "4f", 0.25, 0.25, 0.5], ["Zn", "8j", 0.1096, 0.1132, 0.7225], ["Zn", "8j", 0.1909, 0.3216, 0.8538], ["Ga", "2b", 0, 0.5, 0], ["Sn", "2d", 0, 0.5, 0.5]], "relaxed_in": "r²SCAN", "before_relaxation": {"source": "a calculated one from the Alexandria database", "space_group": "C2/m", "cell": {"a": 5.423, "b": 12.51, "c": 6.876, "beta": 110.92}, "sites": [["Zn", "2a", 0, 0, 0], ["Zn", "4f", 0.25, 0.25, 0.5], ["Zn", "8j", 0.1039, 0.1116, 0.7196], ["Zn", "8j", 0.1836, 0.3224, 0.8516], ["Ga", "2b", 0, 0.5, 0], ["Sn", "2d", 0, 0.5, 0.5]]}}, "values": {"formation_energy_eV_per_atom": 0.101, "energy_above_hull_meV_per_atom": 101, "cohesive_energy_eV_per_atom": 1.61, "band_gap_eV": 0.0, "states_at_fermi_level_per_eV_per_atom": 0.29, "unenhanced_sommerfeld_coefficient_mJ_per_K2_per_mol_of_atoms": 0.68, "density_g_per_cm3": 7.31, "volume_Å3_per_atom": 15.86, "magnetic_order": "none", "formation_energy_with_spin_orbit_eV_per_atom": 0.103, "band_gap_with_spin_orbit_eV": 0.0, "states_at_fermi_level_with_spin_orbit_per_eV_per_atom": 0.29, "dimensions_of_bonding": 3, "is_polar": false, "nearest_neighbours_Å": {"Zn–Zn": 2.56, "Zn–Ga": 2.6, "Zn–Sn": 3.16}, "neighbours": {"Zn1": "8 Zn (4 at 2.60 and 4 at 2.72 Å), 2 Ga at 2.60 Å and 2 Sn at 3.40 Å [icosahedron]", "Zn2": "10 Zn at 2.56 to 2.76 Å and 2 Sn at 3.41 Å [icosahedron]", "Zn3": "9 Zn at 2.56 to 2.92 Å, 1 Ga at 2.60 Å and 2 Sn at 3.27 and 3.30 Å [distorted icosahedron]", "Zn4": "11 Zn at 2.58 to 3.17 Å, 1 Ga at 2.79 Å and 1 Sn at 3.16 Å", "Ga": "10 Zn (6 at 2.60 and 4 at 2.79 Å) and 2 Sn at 3.41 Å [icosahedron]", "Sn": "18 Zn at 3.16 to 3.41 Å and 2 Ga at 3.41 Å"}, "lowest_mixture_of_other_formulas": [{"formula": "Zn", "share_of_atoms": 0.846}, {"formula": "Ga", "share_of_atoms": 0.077}, {"formula": "Sn", "share_of_atoms": 0.077}], "energy_above_that_mixture_meV_per_atom": 101}, "notes_on_the_results": {"notes": ["No lower state came from starting with parallel spins."]}, "run_times": {"relaxation_and_ground_state": ["The learned potential PET-MAD, first guess at the structure, which DFT may not use (13 atoms): 11 s on 4 vCPUs (AMD EPYC).", "r²SCAN single point, 2 runs (13 atoms): 12 s (192 k-points, light settings) and 13 s (48 k-points, spin-polarised) on 4 vCPUs (AMD EPYC).", "r²SCAN single point, 2 runs (13 atoms, 192 k-points, spin-polarised, light settings): 9 to 11 s each on 16 vCPUs (AMD EPYC).", "r²SCAN relaxation, 2 runs (13 atoms): 18 s (450 k-points, 4 steps) and 34 s (240 k-points, 10 steps) on 16 vCPUs (AMD EPYC).", "r²SCAN single point with band energies (13 atoms, 240 k-points, bands at 338 k-points): 16 s on 16 vCPUs (AMD EPYC).", "r²SCAN single point with density of states (13 atoms, 108 k-points, 864-point k-mesh for the density of states): 11 s on 16 vCPUs (AMD EPYC).", "r²SCAN+SOC single point with density of states (13 atoms, 108 k-points, 864-point k-mesh for the density of states): 53 s on 16 vCPUs (AMD EPYC).", "Together these used 43 vCPU-minutes."]}}